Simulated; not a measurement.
{"title": "The resistivity that dilute Hf adds to CuAl2", "method": "Plane-wave PAW DFT in our DFT code, at 570 eV with a Fermi–Dirac smearing of 0.1 eV. In a small cell of 96 sites, r²SCAN relaxed each defect from one or more shaken starts with no symmetry, and the lowest end was searched for lower electronic and magnetic states in each functional but LAK, which is run without spin, and only where r²SCAN finds no moment. A moment that gains under 0.01 eV is dropped. That form, and up to two within 0.2 eV of it, were then relaxed with their symmetry held in a large cell of 192 sites at the crystal's own lattice, which chose between them. The resistivity is that of a lone defect in the infinite metal, to all orders in the large cell's self-consistent potential (on 3×3×3 k-points), and is averaged over its equivalent sites and orientations. One at.% is one defect for each 100 of the crystal's atoms. PBEsol, RPBE and LAK take the same structure, scaled to their own volume of the crystal. It's the cold, dilute limit, with no phonons, clusters or Kondo effect, and with no spin–orbit coupling unless that is named.", "our tests": "In our r²SCAN tests on about ten symmetric defects in six good metals, a denser mesh or a smearing of 0.04 eV changed the resistivity by at most 2%, and a cell of half the size by at most 4% (or 5% for one very weak scatterer). On 28 impurities' places, about twice as many fresh starts of the same kinds found nothing lower by more than about 0.01 eV, but other kinds of start often did. The functionals' spread is no bound on the error. Where H, B, C, N, O, F, P, S, Cl or Ar stands for a host atom, it was also searched from farther off that site. That found a lower form or pair at about one site in five, as their records say. Other guests had that search only in a few roomy hosts. About 600 of the searched sites also had a wider search in VASP, which led to a still lower form or pair at about 4% of them, so some of the rest probably have one too.", "lab check": "This method passed its lab check on elemental metals. The main method differed from the measured residual resistivities of 67 solutes and vacancies, in 12 elemental metals, by 30% on average, where our limit for passing is 35%. The 6 vacancies were off by a factor of 1.6 on average (5 too high), and the 12 solutes in cobalt by a factor of 1.6 on average (11 too low). The worst was a magnetic solute, too low by a factor of 4.9 in r²SCAN, but within a quarter in three other functionals. The main method differed from 6 less certain values, among them Ru's only two, by a factor of 2.3 on average. We found no measurement for Rh, Ir or a compound.", "host": {"formula": "CuAl2", "structure": "θ phase", "space group": "I4/mcm (140)", "a, b and c in r²SCAN, Å": [6.001, 6.001, 4.8]}, "defects": [{"defect": "Hf bound to a vacancy on the Cu site", "the added resistivity in the dilute limit, in µΩ·cm per at.%, as a mean over directions": {"r²SCAN": 15.2, "PBEsol": 14.0, "RPBE": 13.2, "LAK": 15.2}, "the methods' range, as % of their mean": 14, "that resistivity along each axis, in r²SCAN": {"a": 15.6, "c": 14.4}, "that resistivity from the small cell, in r²SCAN": {"relaxed": 15.2, "with the host's atoms left on their sites": 17.1, "relaxed, with spin–orbit coupling": 15.2}, "the relaxed defect, in r²SCAN": {"nearest atoms' distances from it, Å (and those of their sites in the perfect crystal)": ["2 Cu at 2.60 (2.52)", "2 Al at 2.65 (1.97)", "2 Al at 2.70 (2.44)", "2 Al at 2.85 (2.88)", "2 Al at 3.05 (3.22)"], "largest move of a host atom, Å": 0.73, "distance from the site's middle, Å": 0.77, "swelling of the crystal at a fixed number of sites, Å³, from the stress": 19.8}, "search": {"starts": 1}, "doubts": ["Some of these results are doubtful; see the notes after them."], "notes_on_the_results": {"doubts": ["A host atom has moved 0.73 Å from its site, so the name says only how the defect began, and the method is less reliable for it.", "Even the large cell's outer half moves by 0.03 Å (rms), where under 0.01 is usual, so the defect's resistivity and energy may depend on the cell.", "In r²SCAN it lies 1.6 eV above two separate defects, Hf on the Al site and Al on the Cu site, so it's probably only metastable against parting into those."]}}, {"defect": "Hf on the Al site", "the added resistivity in the dilute limit, in µΩ·cm per at.%, as a mean over directions": {"r²SCAN": 11.2, "PBEsol": 10.5, "RPBE": 9.84, "LAK": 11.0}, "the methods' range, as % of their mean": 13, "that resistivity along each axis, in r²SCAN": {"a": 12.0, "c": 9.59}, "that resistivity from the small cell, in r²SCAN": {"relaxed": 11.0, "with the host's atoms left on their sites": 10.8, "relaxed, with spin–orbit coupling": 11.0}, "the relaxed defect, in r²SCAN": {"nearest atoms' distances from it, Å (and those of their sites in the perfect crystal)": ["4 Cu at 2.77 (2.74)", "1 Al at 2.80 (2.22)", "4 Al at 2.94 (2.89)", "2 Al at 3.04 (3.14)", "2 Al at 3.07 (3.02)"], "largest move of a host atom, Å": 0.58, "distance from the site's middle, Å": 0.48, "swelling of the crystal at a fixed number of sites, Å³, from the stress": 6.4}, "search": {"starts": 1}}], "where it sits": {"about": "Each place's energy over the lowest one's, in eV, with any host atom that it replaces returned to the crystal. Vibrations are left out, and this doesn't say how much dissolves. The energies depend on the host's chemical potentials, and are given at the two outer bounds, where one of its own point defects costs nothing. A compound that forms a second phase first can stop an eV or more short of either. A functional is left out if those defects lack it, or if in it they would form by themselves. A place that is lowest at both bounds is lowest at any composition, and otherwise these don't settle it.", "at the bound that is rich in Cu": {"bound to a vacancy on the Cu site": {"r²SCAN": 2.89, "PBEsol": 2.69, "RPBE": 2.39}, "on the Al site": {"r²SCAN": 0.0, "PBEsol": 0.0, "RPBE": 0.0}}, "at the bound that is rich in Al": {"bound to a vacancy on the Cu site": {"r²SCAN": 1.56, "PBEsol": 1.36, "RPBE": 1.26}, "on the Al site": {"r²SCAN": 0.0, "PBEsol": 0.0, "RPBE": 0.0}}, "halfway between those": {"bound to a vacancy on the Cu site": {"r²SCAN": 2.22, "PBEsol": 2.02, "RPBE": 1.83}, "on the Al site": {"r²SCAN": 0.0, "PBEsol": 0.0, "RPBE": 0.0}}}, "series": ["The resistivity of Hf in place of an atom in conductors for wiring", "The resistivity of foreign atoms on the Cu site of CuAl2", "The resistivity of foreign atoms on the Al site of CuAl2"], "structures, in r²SCAN": {"crystal": {"primitive vectors, Å": [[0.0, 0.0, -4.8004], [3.0007, -3.0007, -2.4002], [-3.0007, -3.0007, 2.4002]], "atoms, Å": ["Cu 0 0 -1.2001", "Cu 0 0 -3.6003", "Al 0.9557 -2.045 -2.4002", "Al -0.9557 -3.9564 -2.4002", "Al -0.9557 -2.045 0", "Al 0.9557 -3.9564 -4.8004"], "supercell, in primitive vectors": [[4, -2, 2], [2, -2, -2], [0, 2, -2]]}, "Hf bound to a vacancy on the Cu site": {"place in the crystal, Å": [0.0, 0.0, -1.2], "nearest atoms, from there": ["Hf 0.544 0.544 0", "Al -0.856 -1.897 1.165", "Al -1.897 -0.856 -1.165", "Cu 0.065 0.036 -2.502", "Cu 0.036 0.065 2.502", "Al 1.032 -2.004 -1.189", "Al -2.004 1.032 1.189", "Al 2.08 -1.208 1.356", "Al -1.208 2.08 -1.356", "Al 0.831 2.516 1.743", "Al 2.516 0.831 -1.743", "Cu 2.844 2.844 0", "Al 3.813 0.868 1.187", "Al 0.868 3.813 -1.187", "Cu -2.948 -2.948 0", "Al -0.904 -3.913 -1.194", "Al -3.913 -0.904 1.194", "Al -0.938 -2.014 -3.631", "Al -2.014 -0.938 3.631", "Al -3.966 0.946 -1.225", "Al 0.946 -3.966 1.225", "Al -2.066 0.95 -3.709", "Al 2.097 0.927 3.698", "Al 0.95 -2.066 3.709", "Al 0.927 2.097 -3.698", "Cu -3.113 3.043 -0.019", "Cu 3.043 -3.113 0.019"]}, "Hf on the Al site": {"place in the crystal, Å": [0.956, -2.045, -2.4], "nearest atoms, from there": ["Hf -0.341 -0.341 0", "Cu -1.001 2.066 1.212", "Cu -1.001 2.066 -1.212", "Cu 2.066 -1.001 -1.212", "Cu 2.066 -1.001 1.212", "Al 1.031 1.031 2.346", "Al 1.031 1.031 -2.346", "Al -1.907 0.011 2.459", "Al 0.011 -1.907 -2.459", "Al -1.907 0.011 -2.459", "Al 0.011 -1.907 2.459", "Al 2.947 1.04 0", "Al 1.04 2.947 0", "Al 1.12 -3.036 0", "Al -3.036 1.12 0", "Al -2.323 -2.323 0", "Cu -0.954 -3.974 1.216", "Cu -0.954 -3.974 -1.216", "Cu -3.974 -0.954 1.216", "Cu -3.974 -0.954 -1.216", "Cu -0.96 2.066 -3.622", "Cu 2.066 -0.96 -3.622", "Cu -0.96 2.066 3.622", "Cu 2.066 -0.96 3.622", "Al 4.105 -1.93 0", "Al -1.93 4.105 0"]}}, "run_times": ["r²SCAN relaxation of the perfect crystal in our DFT code (6 atoms): 16 s on 8 vCPUs (AMD EPYC).", "r²SCAN relaxations from several starts, without symmetry, in our DFT code, 2 runs (96 atoms): 840 to 901 s each on 16 vCPUs (Intel Xeon 6975P-C).", "r²SCAN search for lower electronic states in our DFT code, 2 runs (96 atoms): 319 to 1,250 s each on 16 vCPUs (AMD EPYC 9755, AMD EPYC 9R45).", "PBEsol stresses of the perfect crystal, for its volume, in our DFT code (6 atoms): 25 s on 8 vCPUs (AMD EPYC).", "PBEsol search for lower electronic states in our DFT code, 2 runs (96 atoms): 297 to 349 s each on 16 vCPUs (AMD EPYC 9755, Intel Xeon 6975P-C).", "RPBE stresses of the perfect crystal, for its volume, in our DFT code (6 atoms): 25 s on 8 vCPUs (AMD EPYC).", "RPBE search for lower electronic states in our DFT code, 2 runs (96 atoms): 188 to 252 s each on 16 vCPUs (AMD EPYC 9R45, Intel Xeon).", "r²SCAN relaxation in our DFT code, 2 runs (192 atoms): 660 to 1,045 s each on 16 vCPUs (AMD EPYC 9755, Intel Xeon).", "r²SCAN residual resistivity in our DFT code, 6 runs (96 to 192 atoms): 95 to 728 s each on 16 vCPUs (AMD EPYC, AMD EPYC 9755, AMD EPYC 9R45).", "PBEsol residual resistivity in our DFT code, 2 runs (192 atoms): 232 to 524 s each on 16 vCPUs (AMD EPYC, Intel Xeon 6975P-C).", "RPBE residual resistivity in our DFT code, 2 runs (192 atoms): 177 to 249 s each on 16 vCPUs (AMD EPYC).", "LAK stresses of the perfect crystal, for its volume, in our DFT code (6 atoms): 29 s on 8 vCPUs (AMD EPYC).", "LAK residual resistivity in our DFT code, 2 runs (192 atoms): 331 to 514 s each on 16 vCPUs (AMD EPYC, Intel Xeon 6975P-C).", "r²SCAN+SOC residual resistivity in our DFT code, in which at least one calculation stopped for want of memory, 2 runs: 120 to 990 s each on 16 vCPUs (AMD EPYC 9R45, Intel Xeon 6975P-C).", "r²SCAN+SOC residual resistivity in our DFT code, 2 runs (96 atoms): 38 to 42 s each on one H100.", "r²SCAN single point on the perfect supercell in our DFT code, 2 runs (96 to 192 atoms): 13 to 20 s each on 16 vCPUs (AMD EPYC).", "PBEsol single point on the perfect supercell in our DFT code (192 atoms): 22 s on 16 vCPUs (AMD EPYC).", "RPBE single point on the perfect supercell in our DFT code (192 atoms): 16 s on 16 vCPUs (AMD EPYC).", "r²SCAN stresses of the perfect crystal, for its volume, in our DFT code (6 atoms): 40 s on 8 vCPUs (AMD EPYC)."]}